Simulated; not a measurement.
{"formula": "TiV12Al3", "space_group": "Pmmm", "property": "electric field gradients and quadrupole couplings", "method": {"name": "r²SCAN", "program": "dft", "known_error": "In our tests on 74 crystals, none a known magnet or with a U, 83 quadrupole couplings lay typically 10% from the measured ones, but small ones can be far off, and in four salts with nearly degenerate d orbitals Fe's Mössbauer splittings were mostly 1.6 to 3 times too large."}, "notes": ["The gradients are for atoms at rest. Vzz is the tensor's principal value of largest size. A coupling is the size of eQVzz/h, for the isotope's tabulated quadrupole moment Q (Stone, IAEA, INDC(NDS)-0833, 2021). A site's number counts its element's sites in the structure's order.", "The remaining notes are on the crystal's structure and ground state.", "r²SCAN can give a metal moments that are too large, or that the real one lacks, and can choose the wrong order."], "caution": "The crystal's structure or ground state is in some doubt; see the notes after the results.", "structure": {"cell": {"a": 4.815, "b": 4.854, "c": 9.567}, "sites": [["Ti", "1a", 0, 0, 0], ["V", "2k", 0.2449, 0.5, 0], ["V", "2l", 0.246, 0.5, 0.5], ["V", "2s", 0.5, 0, 0.1301], ["V", "2s", 0.5, 0, 0.3797], ["V", "4u", 0, 0.2494, 0.2497], ["Al", "1c", 0, 0, 0.5], ["Al", "2t", 0.5, 0.5, 0.2504]], "relaxed_in": "r²SCAN", "starting_structure": "a calculated one from the Alexandria database"}, "values": {"sites": {"Ti": {"Vzz_1e21_V_per_m2": -0.67, "asymmetry": 0.08, "isotope": "49Ti", "quadrupole_coupling_size_MHz": 3.99, "highest_NQR_line_MHz": 0.855}, "V1": {"Vzz_1e21_V_per_m2": 4.47, "asymmetry": 0.35, "isotope": "51V", "quadrupole_coupling_size_MHz": 5.62, "highest_NQR_line_MHz": 1.19}, "V2": {"Vzz_1e21_V_per_m2": 3.12, "asymmetry": 0.15, "isotope": "51V", "quadrupole_coupling_size_MHz": 3.93, "highest_NQR_line_MHz": 0.839}, "V3": {"Vzz_1e21_V_per_m2": 5.26, "asymmetry": 0.49, "isotope": "51V", "quadrupole_coupling_size_MHz": 6.61, "highest_NQR_line_MHz": 1.38}, "V4": {"Vzz_1e21_V_per_m2": 6.01, "asymmetry": 0.2, "isotope": "51V", "quadrupole_coupling_size_MHz": 7.56, "highest_NQR_line_MHz": 1.61}, "V5": {"Vzz_1e21_V_per_m2": 2.96, "asymmetry": 0.43, "isotope": "51V", "quadrupole_coupling_size_MHz": 3.72, "highest_NQR_line_MHz": 0.783}, "Al1": {"Vzz_1e21_V_per_m2": 0.47, "asymmetry": 0.28, "Vzz_axis": "towards a neighbouring V", "isotope": "27Al", "quadrupole_coupling_size_MHz": 1.68, "highest_NQR_line_MHz": 0.497}, "Al2": {"Vzz_1e21_V_per_m2": 0.26, "asymmetry": 0.31, "isotope": "27Al", "quadrupole_coupling_size_MHz": 0.924, "highest_NQR_line_MHz": 0.272}}}, "ground_state": {"method": "r²SCAN", "program": "dft", "energy_above_hull_meV_per_atom": 96, "magnetic_order": "antiferromagnetic"}, "notes_on_the_results": {"notes": ["By Löwdin's projections, Al1's p orbital along the axis of Vzz holds 0.93 electrons, and the two across it 0.95 each on average; Al2's p orbital along the axis of Vzz holds 0.95 electrons, and the two across it 0.95 each on average. These counts move charge from anions to cations, so they compare only between sites with like neighbours, and to about 0.03 electron. In our tests an imbalance of under 0.2 electron followed the gradient poorly.", "At Ti, V1, V2, V3, V4 and V5, a coarser mesh of k-points may change the gradient by up to a quarter, or by 0.04 × 10²¹ V/m² where it is small.", "The gradients are those of the magnetic state, whose order, uneven filling of the orbitals or slight distortion can give a site a gradient or an asymmetry that the structure's symmetry forbids. Where it makes a site's atoms differ, the largest is given. Vzz runs from +0.18 to +0.26 at Al2, from +5.00 to +5.26 at V3 and from +2.82 to +2.96 at V5. An NQR line leaves out the hyperfine field of that order, which would split it.", "The remaining notes are on the crystal's structure and ground state.", "In its magnetic order, a distortion strains the crystal by up to 1.0% and shifts atoms by up to 0.05 Å, which is averaged out in the structure that is given."]}, "run_times": {"this_property": ["r²SCAN single point with electric field gradients, 2 runs (32 atoms, spin-polarised): 8.1 min (144 k-points) and 12 min (224 k-points) on 16 vCPUs (Intel Xeon).", "r²SCAN single point (32 atoms, 224 k-points, spin-polarised): 15 min on 16 vCPUs (Intel Xeon).", "Together these used 9.5 vCPU-hours."]}}